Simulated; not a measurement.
{"formula": "Y11Mg9Co4", "space_group": "Cmmm", "property": "magnetic ground state among collinear orders", "method": {"name": "r²SCAN", "program": "dft", "known_error": "On metals of V to Ni other than oxides and halides in our tests, it told rightly whether a magnet has a net moment or is an antiferromagnet in 82 of 96, made strong magnets' net moments 14% too large on average, and gave moments to 13 of 22 that have no magnetic order. Its competing phases and elements may have used any of our builds. Put on one zero, their energies agreed within 0.13 meV per atom in nine of ten, but about one magnetic run in fifty ended in another state."}, "notes": ["The moments are spins alone, and a site's is that within a sphere whose radius is about 0.4 of its atom's shortest bond.", "A label such as Y1 counts that element's sites, in the structure's order.", "r²SCAN puts the magnetic metals Cr, Fe and Co too low in energy beside many of their compounds, so one that has been made can seem unstable, most of all where that element is among its competing phases.", "Plain r²SCAN's moments in the antiferromagnetic metals that we tested were about right where the measured ones are large, but 1 to 2 μB too high where those are about 2 μB or less. Plain r²SCAN also gives moments, small or large, to many metals that have no magnetic order."], "caution": "Some of these results are doubtful; see the notes after them.", "structure": {"cell": {"a": 14.651, "b": 22.103, "c": 3.678}, "sites": [["Y", "2a", 0, 0, 0], ["Y", "4g", 0.3023, 0, 0], ["Y", "4i", 0, 0.1582, 0], ["Y", "4i", 0, 0.3644, 0], ["Y", "8p", 0.2422, 0.3374, 0], ["Mg", "2c", 0.5, 0, 0.5], ["Mg", "8q", 0.1104, 0.255, 0.5], ["Mg", "8q", 0.1436, 0.0727, 0.5], ["Co", "8q", 0.1363, 0.4077, 0.5]], "relaxed_in": "r²SCAN", "starting_structure": "a calculated one from the Alexandria database"}, "values": {"magnetic_order": "antiferromagnetic", "kind_of_order_is_decided_in_this_method": false, "net_moment_μB_per_formula_unit": 0.0, "site_moments_μB": {"Y1": [0.06, -0.06], "Y2": [0.15, -0.15], "Y3": [0.19, -0.19], "Y4": [0.15, -0.15], "Y5": [0.14, -0.14], "Mg1": [0.04, -0.04], "Co": [1.51, -1.51]}, "list_of_orders": [{"order": "the ground state's order (spins opposed in none of the Co–Co pairs at 3.68 Å, none at 3.99 Å, none at 4.08 Å and all at 7.73 Å)", "energy_meV_per_magnetic_atom": -2.6}, {"order": "parallel spins on Co", "energy_meV_per_magnetic_atom": 0}, {"order": "spins opposed in none of the Co–Co pairs at 3.68 Å, all at 3.99 Å, none at 4.08 Å and none at 7.73 Å", "energy_meV_per_magnetic_atom": 45}, {"order": "spins opposed in none of the Co–Co pairs at 3.68 Å, all at 3.99 Å, none at 4.08 Å and all at 7.73 Å", "energy_meV_per_magnetic_atom": 50}, {"order": "spins opposed in all of the Co–Co pairs at 3.68 Å, none at 3.99 Å, none at 4.08 Å and all at 7.73 Å", "energy_meV_per_magnetic_atom": 135}]}, "ground_state": {"method": "r²SCAN", "program": "dft", "energy_above_hull_meV_per_atom": 19}, "notes_on_the_results": {"notes": ["By their coarse meshes of k-points, the list's energies can be several meV off.", "The magnetic order is undecided, since the lowest states are too close to rank with confidence. One of them has a net moment of 2.2 μB per formula unit, and the values are for another. Spins are parallel out to 7.36 Å, and opposed in all of the Co–Co pairs at 7.73 Å and in none at 8.37 Å. The spins form (010) layers 4.1 to 7.0 Å apart, two up and two down.", "This is the lowest state found from 18 collinear starts. The list's distances and energies, per Co, are from rougher runs with fewer k-points, on the structure relaxed from parallel spins. With the full k-points, and relaxed only where that promised a gain, this state lies 2.8 meV per Co below parallel spins. Relaxing this order promised next to no gain, so its structure is the one to which the parallel start relaxed. The list leaves out further states, from +52 up."]}}